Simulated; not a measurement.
{"formula": "Cs2Pb(OH)6", "space_group": "R-3", "property": "orbital make-up of the electronic states", "method": {"name": "r²SCAN, with Löwdin's projections of the states", "program": "our DFT code", "known_error": "In our tests on 61 crystals, our DFT code and VASP agreed within 0.05 eV on a centre and 1 point on a share nine times in ten, but another choice of orbitals often changes a share by 10 to 60% of itself, and typically moves a centre by 0.1 eV, or by 0.3 for an early metal's d and 0.7 for a metal's p."}, "notes": ["Our DFT code projects the states on free atoms' orbitals, made orthogonal by Löwdin's method, and our own script averages over energy, so counts and shares are approximate.", "A shell's centre is the mean energy of the middle 80% of its filled states, over all its element's atoms, and its marks are the means around their 10% and 90% points. Its count includes its share of the bonds, so a formally empty shell has one too.", "What a shell has below the lowest energy that is counted, as in the 2s bands of N, O and F, is left out, so its count can be short.", "Energies are from the valence-band top, and states are counted down to −12 eV, or −17 for Cs 5p and Pb 6s. A shell may have gaps between its marks, so its centre is a mean and needn't be a level. Weight in a distant band can pull a mark far out, and the centre too.", "The shares of the highest filled and the lowest empty state are means over any states that are degenerate with them. Those within 0.3 eV can differ, since a flatter band nearby can outweigh that state.", "The rest of the states lies in shells that aren't named, such as most elements' outer s, or in no orbital, as between the atoms. Most metals' empty p shells aren't projected on, so their neighbours' counts and shares take in part of that weight.", "The empty d shell of Cs isn't projected on, so the other atoms' shares take in part of that weight.", "These states are calculated without spin–orbit coupling, which would split Cs 5p and Pb 6p.", "The remaining notes are on the crystal's structure and ground state.", "The gap in r²SCAN is typically 20 to 30% too narrow, by our tests."], "structure": {"cell": {"a": 7.23, "c": 13.25}, "sites": [["Cs", "6c", 0, 0, 0.2978], ["Pb", "3a", 0, 0, 0], ["O", "18f", 0.0556, 0.4731, 0.7634], ["H", "18f", 0.0251, 0.5717, 0.7998]], "relaxed_in": "r²SCAN", "starting_structure": "a calculated one, made by putting other elements into a structure from the Materials Project or the Crystallography Open Database and relaxing it with the learned potential PET-OMat"}, "values": {"filled_shells": {"Cs 5p": {"electrons_per_atom": 5.9, "centre_eV": -5.85, "lower_mark_eV": -6.2, "upper_mark_eV": -4.7}, "Pb 6s": {"electrons_per_atom": 1.0, "centre_eV": -6.83, "lower_mark_eV": -7.1, "upper_mark_eV": -4.2}, "Pb 6p": {"electrons_per_atom": 1.0, "centre_eV": -3.28, "lower_mark_eV": -5.5, "upper_mark_eV": -1.6}, "O 2p": {"electrons_per_atom": 5.0, "centre_eV": -1.79, "lower_mark_eV": -5.1, "upper_mark_eV": -0.2}, "H 1s": {"electrons_per_atom": 0.3, "centre_eV": -4.55, "lower_mark_eV": -6.2, "upper_mark_eV": -3.3}}, "shares_within_0.3_eV_of_the_valence_band_top_percent": {"O 2p": 95, "the rest": 5}, "shares_within_0.3_eV_of_the_conduction_band_bottom_percent": {"O 2p": 37, "Pb 6s": 26, "H 1s": 5, "the rest": 32}, "shares_of_the_highest_filled_state_percent": {"O 2p": 95, "the rest": 5}, "shares_of_the_lowest_empty_state_percent": {"O 2p": 34, "Pb 6s": 24, "H 1s": 5, "the rest": 37}}, "ground_state": {"method": "r²SCAN", "program": "our DFT code", "energy_above_hull_meV_per_atom": 0, "magnetic_order": "none"}, "notes_on_the_results": {"notes": ["The highest energy at which Cs 5p holds most of the states is −5.60 eV, and the next band begins 0.60 eV above that."]}, "run_times": {"this_property": ["Our DFT code, r²SCAN single point with density of states (15 atoms, 5×5×5 k-mesh, 10×10×10 k-mesh for the density of states): 22 s on 16 vCPUs (Intel Xeon)."]}}